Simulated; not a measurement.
{"formula": "Rh2O3", "space_group": "Pbcn", "property": "Seebeck coefficient against doping and temperature", "of": {"carriers": "electrons"}, "method": {"name": "Boltzmann equation at a constant relaxation time, on r²SCAN's bands with spin–orbit coupling", "program": "The DFT code and BoltzTraP2 26.3.1", "known_error": "In our tests on 18 doped crystals with gaps under 1 eV in r²SCAN, it missed 76 measured coefficients by 24 μV/K in the median, and nine in ten by under 100."}, "notes": ["BoltzTraP2 interpolated the bands from 143 k-points that symmetry leaves distinct, and misses further points near the edges by about 1 meV.", "Each mass is that of one parabolic band with as many electrons and the same conductivity or Seebeck coefficient. Those are of the electrons alone, and count the undoped crystal's own among them.", "The values without an axis are for grains of all orientations side by side.", "While one sign of carrier conducts, the coefficient depends on how the relaxation time changes with energy, and not on its length. The second set of values has scattering in proportion to the density of states, which in doped crystals missed measurements by more, nearly always falling short, and sometimes had the wrong sign.", "Doping only moves the Fermi level in the static crystal's bands, which is crude at 10²¹ per cm³. Phonon drag and polarons are left out, and whether the crystal can be so doped or so heated isn't calculated.", "The remaining notes are on the crystal's structure and ground state.", "The measured crystal that matches it was made under high pressure, and may be only metastable at normal pressure."], "caution": "Some of these results are doubtful; see the notes after them.", "values": {"net_doping_per_cm3": [1e+18, 1e+19, 1e+20, 1e+21], "seebeck_coefficient_microvolt_per_K": {"300 K": [-622, -424, -233, -85], "600 K": [-718, -522, -326, -149], "900 K": [-430, -552, -382, -196]}, "seebeck_coefficient_with_scattering_by_density_of_states_microvolt_per_K": {"300 K": [-565, -368, -182, -44], "600 K": [-656, -458, -263, -88], "900 K": [-535, -499, -313, -127]}, "seebeck_coefficient_by_axis_microvolt_per_K": {"a": {"300 K": [-614, -416, -224, -73], "600 K": [-701, -503, -307, -128], "900 K": [-560, -541, -356, -168]}, "b": {"300 K": [-640, -443, -255, -105], "600 K": [-748, -552, -356, -172], "900 K": [-426, -577, -411, -220]}, "c": {"300 K": [-627, -429, -236, -87], "600 K": [-726, -531, -335, -161], "900 K": [-271, -547, -399, -215]}}, "conductivity_over_relaxation_time_1e18_per_ohm_m_s": {"300 K": [0.019, 0.19, 1.8, 17], "600 K": [0.017, 0.17, 1.6, 15], "900 K": [0.051, 0.15, 1.4, 13]}, "conductivity_over_relaxation_time_by_axis_1e18_per_ohm_m_s": {"a": {"300 K": [0.032, 0.31, 3.1, 25], "600 K": [0.026, 0.25, 2.5, 21], "900 K": [0.063, 0.21, 2.0, 17]}, "b": {"300 K": [0.01, 0.1, 1.0, 12], "600 K": [0.011, 0.11, 1.1, 12], "900 K": [0.04, 0.12, 1.1, 11]}, "c": {"300 K": [0.014, 0.14, 1.4, 13], "600 K": [0.013, 0.13, 1.3, 13], "900 K": [0.05, 0.13, 1.2, 12]}}, "undoped_seebeck_coefficient_microvolt_per_K": {"600 K": -452, "900 K": -348}, "undoped_seebeck_coefficient_with_scattering_by_density_of_states_microvolt_per_K": {"600 K": -733, "900 K": -515}, "undoped_seebeck_coefficient_by_axis_microvolt_per_K": {"a": {"600 K": -719, "900 K": -532}, "b": {"600 K": -363, "900 K": -334}, "c": {"600 K": -161, "900 K": -149}}, "undoped_conductivity_over_relaxation_time_1e18_per_ohm_m_s": {"600 K": 0.001, "900 K": 0.045}, "undoped_conductivity_over_relaxation_time_by_axis_1e18_per_ohm_m_s": {"a": {"600 K": 0.0014, "900 K": 0.053}, "b": {"600 K": 0.00075, "900 K": 0.036}, "c": {"600 K": 0.001, "900 K": 0.046}}, "undoped_carriers_of_each_sign_per_cm3": {"600 K": 4.6e+16, "900 K": 2.4e+18}, "fermi_level_above_the_conduction_band_bottom_eV": {"300 K": [-0.12, -0.06, 0.0, 0.12], "600 K": [-0.3, -0.18, -0.06, 0.1], "900 K": [-0.43, -0.33, -0.15, 0.05]}, "conductivity_mass_in_electron_masses": {"300 K": [1.5, 1.5, 1.5, 1.7], "600 K": [1.7, 1.7, 1.7, 1.9], "900 K": [2.0, 2.0, 2.0, 2.1]}, "seebeck_mass_in_electron_masses": {"300 K": [2.7, 2.7, 2.7, 3.0], "600 K": [2.9, 2.9, 2.9, 3.0], "900 K": [3.0, 3.0, 3.0, 3.1]}, "highest_power_factor_over_relaxation_time_1e10_W_per_m_K2_s": {"300 K": 13, "600 K": 34, "900 K": 51}, "doping_at_that_power_factor_per_cm3": {"300 K": 5e+20, "600 K": 1e+21, "900 K": 1e+21}, "seebeck_coefficient_at_that_power_factor_microvolt_per_K": {"300 K": -125, "600 K": -149, "900 K": -196}, "gap_of_these_bands_eV": 0.99}, "structure": {"cell": {"a": 7.265, "b": 5.183, "c": 5.389}, "sites": [["Rh", "8d", 0.1063, 0.2497, 0.0308], ["O", "4c", 0, 0.5511, 0.25], ["O", "8d", 0.1512, 0.1062, 0.3872]], "relaxed_in": "r²SCAN", "starting_structure": "a measured one from the Crystallography Open Database"}, "ground_state": {"method": "r²SCAN", "program": "dft", "energy_above_hull_meV_per_atom": 0, "magnetic_order": "none"}, "notes_on_the_results": {"notes": ["The undoped crystal's own electrons and holes change the coefficient by 10 μV/K or more up to 10¹⁹ per cm³ at 900 K, and the second set's often at heavier doping and lower temperature too. Those values hang on the gap, and on giving electrons and holes the same relaxation time. r²SCAN usually makes a gap too narrow. HSE06 gives these bands a gap of 2.53 eV.", "The bands have a gap of 0.99 eV, against a gap of 0.98 eV without spin–orbit coupling.", "Within 0.3 eV of their bottom, the conduction bands have minima at a point near k = (0, 0.19, 0) (2 valleys), at Γ (one valley, 0.06 eV higher) and at a point near k = (0.28, 0.5, 0.5) (2 valleys, 0.28 eV higher). Here k is in the reciprocal axes of the conventional cell. Valleys with a barrier of under 15 meV between them count as one.", "The undoped values hang on the gap, and the coefficient above all on the assumption that electrons and holes have the same relaxation time. At 600 K they hold only for a perfect crystal, since a real one's defects can outnumber so few carriers. At 300 K the gap is too wide for the sums to give them.", "The highest power factor is sought among the dopings of 10¹⁷ to 10²¹ per cm³ that give the coefficient the carriers' own sign, and leave the Fermi level within 0.5 eV of the gap. At 600 and 900 K it is still rising at one of those limits.", "The remaining notes are on the crystal's structure and ground state.", "In our tests on compounds of Rh, Ir, Pd, Pt or Au with oxygen or a halogen, so narrow a gap in r²SCAN was typically 45 to 65% narrower than HSE06's, which may itself be too wide."]}, "run_times": {"this_property": ["r²SCAN+SOC single point with band energies, 3 runs (20 atoms, 96 k-points): from 20 s (bands at 4 k-points) to 60 s (bands at 118 k-points) on 16 vCPUs (AMD EPYC), summing to 1.9 min.", "BoltzTraP2, band interpolation and Boltzmann transport (20 atoms, 22 bands, 143 irreducible k-points): 8 s on 4 vCPUs (Intel Xeon).", "BoltzTraP2, band interpolation and search for valleys (20 atoms, 22 bands, 143 irreducible k-points): 2 s on 4 vCPUs (Intel Xeon).", "Together these used 31 vCPU-minutes."]}}